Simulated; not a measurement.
{"formula": "Li4TlBr5", "space_group": "P3m1", "property": "relaxed structure and formation energy", "method": {"name": "r²SCAN+rVV10", "program": "our DFT code"}, "notes": ["A learned potential took the relaxation's first steps, and DFT finished it. No distortion of lower symmetry was looked for, except any that an order of spins or orbitals brings, so the crystal may be unstable against one.", "The values with spin–orbit coupling rest on a further run, with no atom moved. All the others leave it out. In our tests on six compounds, our DFT code and VASP differed by 0.01 eV per atom on average in the coupling's effect on the formation energy.", "The hull is built from a list of measured and predicted phases of these elements, in the same method. Most of those were relaxed by a learned potential and then loosely by DFT, which in a few left the potential's cell as it was.", "Without spin–orbit coupling, which lowers free atoms of Tl, Pb, Bi and Po, the cohesive energy is too high.", "A label such as Li1 counts that element's sites, in the structure's order.", "The formation energy is relative to bcc Li, hcp Tl and solid Br₂.", "Our list of phases has no other structure of this formula, so none was compared.", "Without spin–orbit coupling, the gap in r²SCAN+rVV10 of a halide of Tl or Pb is typically about 10% too narrow.", "With spin–orbit coupling a gap in r²SCAN+rVV10 is usually too narrow, so it needn't be nearer the real one than the gap without."], "structure": {"cell": {"a": 4.16, "c": 36.925}, "sites": [["Li", "1a", 0, 0, 0], ["Li", "1a", 0, 0, 0.1773], ["Li", "1a", 0, 0, 0.3551], ["Li", "1a", 0, 0, 0.5326], ["Li", "1a", 0, 0, 0.7664], ["Li", "1b", "1/3", "2/3", 0.0884], ["Li", "1b", "1/3", "2/3", 0.2662], ["Li", "1b", "1/3", "2/3", 0.444], ["Tl", "1b", "1/3", "2/3", 0.6458], ["Tl", "1b", "1/3", "2/3", 0.8792], ["Br", "1a", 0, 0, 0.1086], ["Br", "1a", 0, 0, 0.2864], ["Br", "1a", 0, 0, 0.4641], ["Br", "1a", 0, 0, 0.6973], ["Br", "1a", 0, 0, 0.9307], ["Br", "1b", "1/3", "2/3", 0.0197], ["Br", "1b", "1/3", "2/3", 0.1975], ["Br", "1b", "1/3", "2/3", 0.3753], ["Br", "1b", "1/3", "2/3", 0.5544], ["Br", "1b", "1/3", "2/3", 0.7878]], "relaxed_in": "r²SCAN+rVV10", "before_relaxation": {"source": "a calculated one from the Alexandria database", "space_group": "P3m1", "cell": {"a": 4.269, "c": 37.238}, "sites": [["Li", "1a", 0, 0, 0], ["Li", "1a", 0, 0, 0.1771], ["Li", "1a", 0, 0, 0.3549], ["Li", "1a", 0, 0, 0.5322], ["Li", "1a", 0, 0, 0.7659], ["Li", "1b", "1/3", "2/3", 0.0882], ["Li", "1b", "1/3", "2/3", 0.2658], ["Li", "1b", "1/3", "2/3", 0.4437], ["Tl", "1b", "1/3", "2/3", 0.6457], ["Tl", "1b", "1/3", "2/3", 0.8795], ["Br", "1a", 0, 0, 0.1077], ["Br", "1a", 0, 0, 0.2855], ["Br", "1a", 0, 0, 0.4631], ["Br", "1a", 0, 0, 0.696], ["Br", "1a", 0, 0, 0.9298], ["Br", "1b", "1/3", "2/3", 0.019], ["Br", "1b", "1/3", "2/3", 0.1965], ["Br", "1b", "1/3", "2/3", 0.3743], ["Br", "1b", "1/3", "2/3", 0.5534], ["Br", "1b", "1/3", "2/3", 0.7867]]}}, "values": {"formation_energy_eV_per_atom": -1.519, "energy_above_hull_meV_per_atom": 60, "cohesive_energy_eV_per_atom": 3.14, "band_gap_eV": 2.64, "gap_is_direct": false, "least_direct_gap_eV": 2.85, "density_g_per_cm3": 3.79, "volume_Å3_per_atom": 27.67, "magnetic_order": "none", "formation_energy_with_spin_orbit_eV_per_atom": -1.502, "band_gap_with_spin_orbit_eV": 2.41, "least_direct_gap_with_spin_orbit_eV": 2.57, "dimensions_of_bonding": 3, "is_polar": true, "nearest_neighbours_Å": {"Li–Br": 2.51, "Tl–Br": 3.06}, "neighbours": {"Li1, Li2, Li3, Li4, Li5, Li6, Li7 and Li8": "4 Br at 2.51 to 2.56 Å [LiBr₄ tetrahedron]", "Tl1 and Tl2": "4 Br at 3.06 to 3.38 Å [TlBr₄, with angles of 86 and 128°]", "Br1, Br2, Br3, Br6, Br7 and Br8": "4 Li at 2.51 to 2.54 Å", "Br4 and Br5": "1 Li at 2.55 to 2.56 Å and 3 Tl at 3.06 Å", "Br9 and Br10": "3 Li at 2.53 Å and 1 Tl at 3.38 Å"}, "lowest_mixture_of_other_formulas": [{"formula": "LiBr", "space_group": "Fm-3m", "share_of_atoms": 0.8, "formation_energy_eV_per_atom": -1.736, "structure_is_from": "the Materials Project"}, {"formula": "TlBr", "space_group": "Pm-3m", "share_of_atoms": 0.2, "formation_energy_eV_per_atom": -0.954, "structure_is_from": "the Materials Project"}], "energy_above_that_mixture_meV_per_atom": 60}, "notes_on_the_results": {"notes": ["Through its 4 Br, each Li shares corners with 6 to 12 Li (Li–Br–Li 107 to 112°) and 0 to 6 Tl. Through its 4 Br, each Tl shares corners with 6 Li and 6 Tl (Tl–Br–Tl 86°).", "The relaxed crystal is itself among the listed phases, one from Alexandria.", "No moments survive from a start with parallel spins.", "The band gap is indirect, from H to M. The least direct gap lies at M."], "on_the_method": {"known_error": "On compounds with a large volume per atom in our tests, it missed measured formation enthalpies by 0.06 eV per atom and volumes by 1.7% on average. Its competing phases and elements may have used any of our builds. Put on one zero, their energies agreed within 0.13 meV per atom in nine of ten, but about one magnetic run in fifty ended in another state."}}, "run_times": {"relaxation_and_ground_state": ["The learned potential PET-MAD, first guess at the structure, which DFT may not use (20 atoms): 11 s on 4 vCPUs (Intel Xeon).", "Our DFT code, r²SCAN+rVV10 single point (20 atoms, 36 k-points, spin-polarised): 11 s on 16 vCPUs (Intel Xeon).", "Our DFT code, r²SCAN+rVV10 single point (20 atoms, 25 k-points): 17 s on 4 vCPUs (Intel Xeon).", "Our DFT code, r²SCAN+rVV10 relaxation, 2 runs (20 atoms): 23 s (81 k-points, 2 steps) and 24 s (36 k-points, 6 steps) on 16 vCPUs (Intel Xeon).", "Our DFT code, r²SCAN+rVV10 single point with band energies, 2 runs (20 atoms, 36 k-points): 9 s (bands at 16 k-points) and 14 s (bands at 28 k-points) on 16 vCPUs (Intel Xeon).", "Our DFT code, r²SCAN+rVV10+SOC single point with band energies, 2 runs (20 atoms, 25 k-points): 16 s (with a search for the band edges over many further k-points) and 35 s (bands at 12 k-points) on 16 vCPUs (Intel Xeon).", "Together these used 37 vCPU-minutes."]}}